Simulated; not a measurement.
{"material": "amorphous ZrO₂ on GaAs", "family": "amorphous insulators on silicon, germanium and other cubic channels", "design": {"channel": "GaAs", "host": "Zr", "guest": null, "share": 0.5, "nitrogen": 0}, "what": "one periodic stack of amorphous ZrO₂ and GaAs(001), with two interfaces", "formula": "Ga48Zr42As40O96", "method": "A stack is periodic, with two abrupt interfaces on GaAs(001), and has no native oxide, interlayer, hydrogen or fixed charge. Both of the channel's faces end in Ga. The insulator has just enough extra anions to take the electrons of the faces' cut bonds. The insulator was melted and quenched between the faces by the learned potential PET-MAD, with every mass set to 25 u, under restraints that keep the channel whole, its back bonds free of anions, the anions apart and the film unpolarised. Then r²SCAN relaxed it for up to about eight steps at one k-point, with the channel's inner planes held, and lined up the two sides by the potentials at their atoms. The insulator's edges are medians over 6 cells of the glass alone, which PET-MAD quenched and r²SCAN relaxed. They are from PBE0 with 1/ε∞ of exact exchange, in one snapshot of PET-MAD's zero-point and 300 K vibrations. The channel's edges are HSE06's at r²SCAN's lattice, with the valence edge raised as spin–orbit coupling raises r²SCAN's. The code is our DFT code, but for the channel's lattice and spin–orbit shift and the glass's ε∞, which are VASP's.", "check_against_measurements": {"summary": "This method failed its check, against internal photoemission from one group on 12 channels and photoemission from seven groups on silicon. Between channels, a change in the insulator's conduction edge over the channel's valence edge was 0.68 eV off (root mean square), where 0.5 was allowed and predicting no change gives 0.70. A change of insulator was 0.69 eV off for electrons, against 0.64, and 0.87 for holes, against 0.92. Without silica, both were about twice as far off as predicting no change. Against internal photoemission, the conduction edges of insulators other than silica lay 0.5 eV too low on silicon, on average, and 0.5 eV too high on germanium. Barriers for holes were 0.7 eV too high on average, and Al₂O₃'s and HfO₂'s on silicon 0.9 to 2.3 eV too high. Nine of the alloy channels weren't compared, SiGe among them. The channel's gap, which the barrier for electrons subtracts, is unchecked, as are the density, the permittivity and the bonds.", "properties": {}}, "caveats": ["The potential feels no long-range field, and it sets where the ions near the interface end up, and so the interface's dipole. Melting eight pairs again in r²SCAN moved their mean barriers by up to 0.7 eV, and the standard errors leave that out.", "A stack has a gap if r²SCAN gives it over 0.3 eV at its one k-point. The others are averaged in, and the mean is unsound if they are the majority.", "By our own rule, a cell is partly crystallised if its cations' strongest Bragg peak is over half a perfect crystal's. Glassy ones have 0.15 to 0.4 of it, and some lie between.", "The hybrid's gaps of these glasses can miss those of real films by about 2 eV either way. Silica's is 9.9 eV against a measured 8.9 (Afanas'ev and Stesmans, 2000)."], "this_stack": {"electron_barrier_ev": 1.677, "hole_barrier_ev": 2.539, "r2scan_gap_at_one_k_point_ev": 1.865}, "mean_of_all_stacks": {"electron_barrier_ev": 1.472, "hole_barrier_ev": 2.744, "percent_with_a_gap": 100.0}, "partly_crystallised": false, "strongest_bragg_peak_of_the_cations": 0.22, "mean_atom_of_the_channel_faces": {"bonds_to_insulator_anions": 2.0, "bonds_to_insulator_cations": 0.062, "bonds_along_the_face": 0.0, "share_with_under_four_bonds": 0.0}, "largest_force_left_ev_angstrom": 0.058, "quench_ps": 13.8, "structure_from_learned_potential": {"lattice_angstrom": [[11.336, 0.0, 0.0], [0.0, 11.336, 0.0], [0.0, 0.0, 30.284]], "sites_fractional": [["Ga", 0.0339, 0.0358, 0.4693], ["Ga", 0.2512, 0.2412, 0.4597], ["Ga", 0.0318, 0.5301, 0.4705], ["Ga", 0.2414, 0.7461, 0.4737], ["Ga", 0.5259, 0.0354, 0.4697], ["Ga", 0.7323, 0.2467, 0.4677], ["Ga", 0.5172, 0.5202, 0.4649], ["Ga", 0.7251, 0.7441, 0.4724], ["As", 0.1319, 0.3882, 0.4197], ["As", 0.3849, 0.1246, 0.4183], ["As", 0.1354, 0.8853, 0.4245], ["As", 0.37, 0.6298, 0.423], ["As", 0.6284, 0.3823, 0.4195], ["As", 0.8781, 0.1316, 0.4245], ["As", 0.6295, 0.8867, 0.4235], ["As", 0.8761, 0.6318, 0.427], ["Ga", 0.001, 0.2568, 0.3758], ["Ga", 0.2548, 0.0008, 0.3734], ["Ga", 0.0018, 0.7554, 0.3774], ["Ga", 0.2555, 0.5057, 0.3729], ["Ga", 0.5039, 0.2564, 0.3732], ["Ga", 0.7565, 0.0034, 0.3755], ["Ga", 0.5015, 0.7566, 0.3768], ["Ga", 0.7577, 0.5062, 0.375], ["As", 0.125, 0.125, 0.3275], ["As", 0.375, 0.375, 0.3275], ["As", 0.125, 0.625, 0.3275], ["As", 0.375, 0.875, 0.3275], ["As", 0.625, 0.125, 0.3275], ["As", 0.875, 0.375, 0.3275], ["As", 0.625, 0.625, 0.3275], ["As", 0.875, 0.875, 0.3275], ["Ga", 0.0, 0.0, 0.2808], ["Ga", 0.25, 0.25, 0.2808], ["Ga", 0.0, 0.5, 0.2808], ["Ga", 0.25, 0.75, 0.2808], ["Ga", 0.5, 0.0, 0.2808], ["Ga", 0.75, 0.25, 0.2808], ["Ga", 0.5, 0.5, 0.2808], ["Ga", 0.75, 0.75, 0.2808], ["As", 0.125, 0.375, 0.234], ["As", 0.375, 0.125, 0.234], ["As", 0.125, 0.875, 0.234], ["As", 0.375, 0.625, 0.234], ["As", 0.625, 0.375, 0.234], ["As", 0.875, 0.125, 0.234], ["As", 0.625, 0.875, 0.234], ["As", 0.875, 0.625, 0.234], ["Ga", 0.0, 0.25, 0.1872], ["Ga", 0.25, 0.0, 0.1872], ["Ga", 0.0, 0.75, 0.1872], ["Ga", 0.25, 0.5, 0.1872], ["Ga", 0.5, 0.25, 0.1872], ["Ga", 0.75, 0.0, 0.1872], ["Ga", 0.5, 0.75, 0.1872], ["Ga", 0.75, 0.5, 0.1872], ["As", 0.125, 0.125, 0.1404], ["As", 0.375, 0.375, 0.1404], ["As", 0.125, 0.625, 0.1404], ["As", 0.375, 0.875, 0.1404], ["As", 0.625, 0.125, 0.1404], ["As", 0.875, 0.375, 0.1404], ["As", 0.625, 0.625, 0.1404], ["As", 0.875, 0.875, 0.1404], ["Ga", 0.0038, 0.9962, 0.091], ["Ga", 0.2558, 0.2433, 0.0929], ["Ga", 0.0005, 0.4997, 0.0951], ["Ga", 0.2523, 0.7468, 0.0924], ["Ga", 0.5024, 0.9979, 0.094], ["Ga", 0.7526, 0.2466, 0.0918], ["Ga", 0.5051, 0.4919, 0.0911], ["Ga", 0.7537, 0.7454, 0.0925], ["As", 0.12, 0.3672, 0.0511], ["As", 0.383, 0.1171, 0.0436], ["As", 0.1306, 0.8677, 0.0417], ["As", 0.3733, 0.613, 0.0458], ["As", 0.6254, 0.3587, 0.0399], ["As", 0.8827, 0.126, 0.0442], ["As", 0.6261, 0.871, 0.0474], ["As", 0.8804, 0.617, 0.0441], ["Ga", 0.0013, 0.2619, 0.9963], ["Ga", 0.2813, 0.9705, 0.9963], ["Ga", 0.0305, 0.7132, 0.9972], ["Ga", 0.2303, 0.4908, 0.0031], ["Ga", 0.5228, 0.2078, 0.9888], ["Ga", 0.7446, 0.0061, 0.0025], ["Ga", 0.4881, 0.7535, 0.0037], ["Ga", 0.7837, 0.4606, 0.0005], ["O", 0.7318, 0.9606, 0.879], ["O", 0.9988, 0.0006, 0.7166], ["O", 0.4952, 0.4635, 0.522], ["O", 0.8951, 0.0409, 0.7979], ["O", 0.5855, 0.1607, 0.7398], ["O", 0.8859, 0.0955, 0.6377], ["O", 0.2237, 0.0112, 0.6867], ["Zr", 0.211, 0.6428, 0.5704], ["O", 0.5927, 0.7701, 0.7705], ["O", 0.2428, 0.2556, 0.5917], ["O", 0.9921, 0.9571, 0.5204], ["Zr", 0.9806, 0.3853, 0.7545], ["Zr", 0.1811, 0.8761, 0.6371], ["O", 0.8169, 0.2829, 0.7688], ["O", 0.0445, 0.7121, 0.8503], ["O", 0.2907, 0.4305, 0.7615], ["Zr", 0.5522, 0.3317, 0.8577], ["O", 0.1988, 0.466, 0.5553], ["O", 0.5412, 0.7008, 0.9491], ["Zr", 0.2136, 0.3538, 0.8209], ["O", 0.0358, 0.7975, 0.6634], ["Zr", 0.3714, 0.3138, 0.7195], ["Zr", 0.9991, 0.598, 0.651], ["O", 0.7494, 0.3441, 0.6002], ["O", 0.2612, 0.0486, 0.9448], ["O", 0.9861, 0.2543, 0.7042], ["Zr", 0.5827, 0.3571, 0.6481], ["O", 0.7524, 0.5582, 0.5517], ["Zr", 0.9623, 0.8819, 0.7691], ["Zr", 0.597, 0.0453, 0.6729], ["O", 0.9781, 0.6174, 0.5776], ["O", 0.3389, 0.1869, 0.7657], ["O", 0.3678, 0.348, 0.8586], ["O", 0.3159, 0.7614, 0.5274], ["O", 0.9626, 0.5195, 0.8882], ["O", 0.5697, 0.769, 0.5734], ["Zr", 0.5848, 0.5926, 0.559], ["Zr", 0.1072, 0.6265, 0.9025], ["Zr", 0.4137, 0.8108, 0.9071], ["Zr", 0.7087, 0.7176, 0.6978], ["Zr", 0.84, 0.3795, 0.9006], ["O", 0.6147, 0.1547, 0.4957], ["O", 0.1228, 0.1656, 0.4914], ["O", 0.5252, 0.4908, 0.8926], ["O", 0.0963, 0.7595, 0.7657], ["Zr", 0.3508, 0.4855, 0.9053], ["O", 0.0509, 0.524, 0.7121], ["Zr", 0.8897, 0.6099, 0.8348], ["Zr", 0.8716, 0.4413, 0.5648], ["O", 0.6932, 0.2654, 0.8923], ["Zr", 0.2593, 0.2071, 0.9247], ["O", 0.1842, 0.1998, 0.8618], ["O", 0.9477, 0.428, 0.6286], ["O", 0.4613, 0.2191, 0.9319], ["O", 0.3028, 0.3068, 0.5113], ["O", 0.712, 0.8864, 0.6517], ["Zr", 0.4428, 0.7856, 0.7412], ["Zr", 0.6925, 0.4182, 0.7512], ["Zr", 0.418, 0.8799, 0.5691], ["O", 0.4877, 0.9654, 0.8983], ["O", 0.5253, 0.7163, 0.683], ["O", 0.7866, 0.7256, 0.8817], ["O", 0.832, 0.9202, 0.9642], ["O", 0.2192, 0.2423, 0.6914], ["O", 0.5586, 0.9914, 0.6036], ["Zr", 0.371, 0.3917, 0.5683], ["O", 0.8897, 0.8792, 0.5969], ["Zr", 0.2243, 0.8479, 0.8118], ["O", 0.3149, 0.6511, 0.7073], ["O", 0.8402, 0.7808, 0.8056], ["O", 0.1215, 0.9955, 0.7909], ["Zr", 0.7031, 0.8947, 0.5833], ["O", 0.6891, 0.5819, 0.7342], ["Zr", 0.7538, 0.115, 0.7648], ["O", 0.0946, 0.481, 0.7959], ["O", 0.0874, 0.248, 0.7837], ["Zr", 0.667, 0.2061, 0.5644], ["Zr", 0.8875, 0.8722, 0.908], ["Zr", 0.0214, 0.1238, 0.8424], ["O", 0.1212, 0.8048, 0.5766], ["O", 0.1913, 0.4732, 0.8732], ["O", 0.7721, 0.3061, 0.522], ["O", 0.9954, 0.4214, 0.5143], ["O", 0.5791, 0.3841, 0.7992], ["O", 0.9811, 0.2387, 0.5727], ["Zr", 0.9634, 0.7773, 0.5476], ["Zr", 0.4753, 0.0717, 0.7803], ["O", 0.5516, 0.746, 0.8641], ["Zr", 0.6093, 0.0836, 0.8995], ["O", 0.3121, 0.7015, 0.7886], ["O", 0.997, 0.9899, 0.8819], ["O", 0.8637, 0.5035, 0.7806], ["O", 0.7494, 0.5006, 0.8597], ["Zr", 0.6505, 0.6176, 0.9049], ["O", 0.5333, 0.3912, 0.7122], ["O", 0.5145, 0.2892, 0.585], ["O", 0.7675, 0.0556, 0.561], ["O", 0.2685, 0.854, 0.8727], ["O", 0.3139, 0.9922, 0.6025], ["O", 0.3713, 0.9221, 0.7858], ["O", 0.461, 0.963, 0.5159], ["O", 0.9326, 0.261, 0.8656], ["O", 0.303, 0.3983, 0.9587], ["O", 0.3296, 0.7674, 0.6194], ["Zr", 0.9568, 0.0623, 0.5762], ["O", 0.1096, 0.2373, 0.9539], ["O", 0.6435, 0.9927, 0.7969], ["O", 0.378, 0.8499, 0.9742], ["O", 0.7626, 0.0481, 0.706], ["O", 0.3871, 0.4192, 0.6479], ["O", 0.74, 0.5148, 0.9462], ["O", 0.1754, 0.6043, 0.6333], ["O", 0.4916, 0.9508, 0.7156], ["Zr", 0.1272, 0.3043, 0.5414], ["O", 0.1065, 0.6617, 0.4996], ["Zr", 0.6761, 0.8365, 0.828], ["Zr", 0.8949, 0.9273, 0.6674], ["Zr", 0.4034, 0.6069, 0.65], ["O", 0.7867, 0.8011, 0.5255], ["O", 0.004, 0.7536, 0.9383], ["O", 0.5792, 0.5297, 0.6237], ["Zr", 0.2884, 0.1386, 0.6398], ["Zr", 0.1908, 0.5991, 0.7529], ["O", 0.8841, 0.3526, 0.9686], ["O", 0.6403, 0.0977, 0.9683], ["O", 0.1245, 0.5887, 0.9734], ["O", 0.8298, 0.6564, 0.6577], ["O", 0.3861, 0.5753, 0.5812], ["O", 0.7488, 0.3654, 0.6883], ["O", 0.6039, 0.6454, 0.489], ["O", 0.298, 0.651, 0.9111], ["O", 0.8439, 0.829, 0.7223], ["Zr", 0.1257, 0.1214, 0.73], ["O", 0.4442, 0.182, 0.6672], ["Zr", 0.8645, 0.2719, 0.653], ["O", 0.5247, 0.1545, 0.8409], ["O", 0.6687, 0.1877, 0.6396], ["O", 0.091, 0.0184, 0.6145]]}, "structure_after_r2scan": {"lattice_angstrom": [[11.336, 0.0, 0.0], [0.0, 11.336, 0.0], [0.0, 0.0, 30.284]], "sites_fractional": [["Ga", 0.0274, 0.0364, 0.4695], ["Ga", 0.2461, 0.2398, 0.4609], ["Ga", 0.0285, 0.5303, 0.4713], ["Ga", 0.2352, 0.7492, 0.4739], ["Ga", 0.5194, 0.0351, 0.4698], ["Ga", 0.7275, 0.247, 0.4678], ["Ga", 0.5118, 0.5197, 0.4651], ["Ga", 0.7214, 0.7424, 0.472], ["As", 0.1298, 0.3884, 0.4206], ["As", 0.3807, 0.1261, 0.4186], ["As", 0.1308, 0.8873, 0.4244], ["As", 0.3654, 0.631, 0.4235], ["As", 0.6243, 0.3828, 0.4197], ["As", 0.8736, 0.1324, 0.4245], ["As", 0.6258, 0.8868, 0.4239], ["As", 0.8734, 0.6313, 0.4271], ["Ga", 0.9998, 0.256, 0.3761], ["Ga", 0.2535, 0.0005, 0.3734], ["Ga", 0.0005, 0.7546, 0.3774], ["Ga", 0.2543, 0.5046, 0.3731], ["Ga", 0.5023, 0.2553, 0.3731], ["Ga", 0.7543, 0.0024, 0.3755], ["Ga", 0.4999, 0.7553, 0.377], ["Ga", 0.7558, 0.5048, 0.375], ["As", 0.125, 0.125, 0.3275], ["As", 0.375, 0.375, 0.3275], ["As", 0.125, 0.625, 0.3275], ["As", 0.375, 0.875, 0.3275], ["As", 0.625, 0.125, 0.3275], ["As", 0.875, 0.375, 0.3275], ["As", 0.625, 0.625, 0.3275], ["As", 0.875, 0.875, 0.3275], ["Ga", 0.0, 0.0, 0.2808], ["Ga", 0.25, 0.25, 0.2808], ["Ga", 0.0, 0.5, 0.2808], ["Ga", 0.25, 0.75, 0.2808], ["Ga", 0.5, 0.0, 0.2808], ["Ga", 0.75, 0.25, 0.2808], ["Ga", 0.5, 0.5, 0.2808], ["Ga", 0.75, 0.75, 0.2808], ["As", 0.125, 0.375, 0.234], ["As", 0.375, 0.125, 0.234], ["As", 0.125, 0.875, 0.234], ["As", 0.375, 0.625, 0.234], ["As", 0.625, 0.375, 0.234], ["As", 0.875, 0.125, 0.234], ["As", 0.625, 0.875, 0.234], ["As", 0.875, 0.625, 0.234], ["Ga", 0.0, 0.25, 0.1872], ["Ga", 0.25, 0.0, 0.1872], ["Ga", 0.0, 0.75, 0.1872], ["Ga", 0.25, 0.5, 0.1872], ["Ga", 0.5, 0.25, 0.1872], ["Ga", 0.75, 0.0, 0.1872], ["Ga", 0.5, 0.75, 0.1872], ["Ga", 0.75, 0.5, 0.1872], ["As", 0.125, 0.125, 0.1404], ["As", 0.375, 0.375, 0.1404], ["As", 0.125, 0.625, 0.1404], ["As", 0.375, 0.875, 0.1404], ["As", 0.625, 0.125, 0.1404], ["As", 0.875, 0.375, 0.1404], ["As", 0.625, 0.625, 0.1404], ["As", 0.875, 0.875, 0.1404], ["Ga", 0.0023, 0.9966, 0.0911], ["Ga", 0.2543, 0.2443, 0.093], ["Ga", 0.9986, 0.5012, 0.095], ["Ga", 0.2499, 0.7482, 0.0923], ["Ga", 0.5012, 0.9984, 0.0938], ["Ga", 0.7511, 0.2475, 0.0919], ["Ga", 0.5032, 0.493, 0.0914], ["Ga", 0.7515, 0.7467, 0.0927], ["As", 0.1162, 0.3665, 0.0515], ["As", 0.3783, 0.1168, 0.0442], ["As", 0.1254, 0.8673, 0.0417], ["As", 0.3679, 0.6116, 0.0463], ["As", 0.6198, 0.3586, 0.0409], ["As", 0.8802, 0.1261, 0.0445], ["As", 0.6221, 0.8697, 0.0472], ["As", 0.8753, 0.6172, 0.0445], ["Ga", 0.9955, 0.2641, 0.9963], ["Ga", 0.2747, 0.9723, 0.9966], ["Ga", 0.0233, 0.7132, 0.9973], ["Ga", 0.2237, 0.4913, 0.003], ["Ga", 0.5155, 0.2082, 0.9898], ["Ga", 0.7401, 0.0068, 0.0034], ["Ga", 0.4802, 0.7532, 0.0043], ["Ga", 0.7758, 0.4618, 0.0013], ["O", 0.7201, 0.9586, 0.8794], ["O", 0.9773, 0.9989, 0.7167], ["O", 0.4885, 0.4645, 0.5223], ["O", 0.8763, 0.0435, 0.7969], ["O", 0.5576, 0.1715, 0.7448], ["O", 0.8818, 0.0916, 0.6384], ["O", 0.2014, 0.0136, 0.6868], ["Zr", 0.2037, 0.6447, 0.5697], ["O", 0.5733, 0.7695, 0.773], ["O", 0.2289, 0.2626, 0.5942], ["O", 0.9853, 0.9566, 0.5202], ["Zr", 0.9685, 0.3867, 0.7543], ["Zr", 0.1732, 0.8801, 0.6364], ["O", 0.7996, 0.2836, 0.7688], ["O", 0.0316, 0.7114, 0.8516], ["O", 0.2873, 0.4281, 0.7617], ["Zr", 0.5397, 0.3294, 0.8585], ["O", 0.1934, 0.4686, 0.5531], ["O", 0.5303, 0.6982, 0.95], ["Zr", 0.2091, 0.3451, 0.819], ["O", 0.0269, 0.804, 0.663], ["Zr", 0.3764, 0.2986, 0.7261], ["Zr", 0.9915, 0.5947, 0.6496], ["O", 0.739, 0.3439, 0.6003], ["O", 0.2523, 0.0512, 0.9455], ["O", 0.9736, 0.2519, 0.7043], ["Zr", 0.572, 0.361, 0.6462], ["O", 0.7442, 0.5599, 0.5528], ["Zr", 0.9459, 0.8803, 0.7689], ["Zr", 0.5789, 0.0434, 0.6696], ["O", 0.9712, 0.6181, 0.5773], ["O", 0.3296, 0.1971, 0.7785], ["O", 0.3555, 0.3385, 0.8625], ["O", 0.3076, 0.7652, 0.5279], ["O", 0.9513, 0.5164, 0.8884], ["O", 0.5618, 0.7735, 0.5721], ["Zr", 0.5761, 0.5965, 0.5583], ["Zr", 0.0953, 0.6222, 0.9025], ["Zr", 0.4013, 0.8105, 0.9077], ["Zr", 0.697, 0.7143, 0.6959], ["Zr", 0.828, 0.3782, 0.9017], ["O", 0.6101, 0.1536, 0.4956], ["O", 0.1154, 0.1656, 0.492], ["O", 0.5127, 0.4894, 0.8922], ["O", 0.0796, 0.7577, 0.7664], ["Zr", 0.3386, 0.4869, 0.9049], ["O", 0.0396, 0.5239, 0.7118], ["Zr", 0.8757, 0.6093, 0.8357], ["Zr", 0.8616, 0.4406, 0.5643], ["O", 0.6799, 0.2667, 0.8943], ["Zr", 0.2515, 0.209, 0.9237], ["O", 0.1691, 0.1975, 0.8619], ["O", 0.9351, 0.4279, 0.6288], ["O", 0.4527, 0.2171, 0.9335], ["O", 0.2959, 0.2994, 0.5137], ["O", 0.6998, 0.884, 0.6498], ["Zr", 0.4285, 0.786, 0.7407], ["Zr", 0.677, 0.4187, 0.7512], ["Zr", 0.411, 0.8839, 0.5695], ["O", 0.4801, 0.9636, 0.9012], ["O", 0.5129, 0.7137, 0.6834], ["O", 0.7737, 0.7232, 0.8824], ["O", 0.8264, 0.9243, 0.9637], ["O", 0.2186, 0.2389, 0.6979], ["O", 0.5539, 0.9957, 0.6011], ["Zr", 0.3628, 0.3946, 0.5692], ["O", 0.8836, 0.8804, 0.5962], ["Zr", 0.2071, 0.8469, 0.8114], ["O", 0.3022, 0.6518, 0.7071], ["O", 0.8265, 0.7813, 0.8068], ["O", 0.1028, 0.9951, 0.7902], ["Zr", 0.699, 0.8962, 0.5812], ["O", 0.6815, 0.5844, 0.7354], ["Zr", 0.7354, 0.1165, 0.7645], ["O", 0.0878, 0.4741, 0.7944], ["O", 0.0712, 0.2449, 0.7841], ["Zr", 0.6572, 0.2056, 0.5639], ["Zr", 0.8774, 0.8701, 0.9075], ["Zr", 0.0068, 0.1233, 0.8419], ["O", 0.1122, 0.8068, 0.5768], ["O", 0.1833, 0.4731, 0.8714], ["O", 0.763, 0.3086, 0.5222], ["O", 0.9877, 0.4222, 0.5146], ["O", 0.562, 0.3826, 0.7992], ["O", 0.9713, 0.2399, 0.5723], ["Zr", 0.958, 0.7767, 0.5461], ["Zr", 0.461, 0.0689, 0.7851], ["O", 0.5391, 0.7454, 0.8654], ["Zr", 0.6013, 0.0826, 0.9018], ["O", 0.2963, 0.7013, 0.789], ["O", 0.9859, 0.9853, 0.8798], ["O", 0.8537, 0.502, 0.782], ["O", 0.7375, 0.4989, 0.8605], ["Zr", 0.6375, 0.6155, 0.9055], ["O", 0.5211, 0.3983, 0.7104], ["O", 0.5057, 0.2882, 0.5844], ["O", 0.7624, 0.0575, 0.5607], ["O", 0.2612, 0.8567, 0.8714], ["O", 0.318, 0.9951, 0.6081], ["O", 0.3511, 0.9237, 0.7837], ["O", 0.4484, 0.9663, 0.5157], ["O", 0.9173, 0.2566, 0.8677], ["O", 0.2953, 0.3992, 0.9587], ["O", 0.3184, 0.7695, 0.6194], ["Zr", 0.9522, 0.0635, 0.5762], ["O", 0.1027, 0.2407, 0.9536], ["O", 0.6274, 0.992, 0.7972], ["O", 0.3692, 0.8495, 0.9755], ["O", 0.7385, 0.0521, 0.7053], ["O", 0.3815, 0.4215, 0.6425], ["O", 0.728, 0.515, 0.9474], ["O", 0.168, 0.6021, 0.6326], ["O", 0.482, 0.9504, 0.7152], ["Zr", 0.1197, 0.3051, 0.5414], ["O", 0.0992, 0.6657, 0.5003], ["Zr", 0.6617, 0.8352, 0.8287], ["Zr", 0.8801, 0.922, 0.6671], ["Zr", 0.3904, 0.6064, 0.6497], ["O", 0.781, 0.8019, 0.525], ["O", 0.9927, 0.7516, 0.9388], ["O", 0.5737, 0.5335, 0.6234], ["Zr", 0.2716, 0.1434, 0.6413], ["Zr", 0.1817, 0.5947, 0.753], ["O", 0.8753, 0.3536, 0.9699], ["O", 0.6338, 0.0989, 0.9704], ["O", 0.1153, 0.5876, 0.9741], ["O", 0.8238, 0.6586, 0.6574], ["O", 0.3791, 0.5802, 0.5803], ["O", 0.737, 0.364, 0.6889], ["O", 0.5991, 0.6453, 0.4887], ["O", 0.2844, 0.6522, 0.9117], ["O", 0.8249, 0.8281, 0.7225], ["Zr", 0.1021, 0.1207, 0.7301], ["O", 0.4337, 0.1808, 0.668], ["Zr", 0.8487, 0.2684, 0.6527], ["O", 0.5166, 0.151, 0.8442], ["O", 0.66, 0.1881, 0.6393], ["O", 0.0967, 0.0299, 0.6101]]}, "definitions": "The barrier for holes is the channel's valence edge less the insulator's, and that for electrons is the insulator's conduction edge less the channel's. By our own rule, the glass's valence edge passes over one filled level for every 20 anions, which in oxides usually puts it 0.2 to 0.7 eV under the highest, and with nitrogen can put it further. Its conduction edge passes over up to as many empty levels that are spread over fewer than ten atoms.", "run_times": ["r²SCAN and HSE06 on the channel's crystal in our DFT code (8 atoms): 46 s on 16 vCPUs (Intel Xeon).", "melt, quench and vibrations of the glass with PET-MAD, 6 runs (99 atoms): 888 to 1,535 s each on 4 vCPUs (AMD EPYC, Intel Xeon).", "r²SCAN relaxation of the glass in our DFT code, 6 runs (99 atoms): 70 to 394 s each on 16 vCPUs (AMD EPYC, Intel Xeon).", "levels of the glass in our DFT code, once with HSE06 and twice with dielectric-dependent PBE0, 6 runs (99 atoms): 195 to 486 s each on 16 vCPUs (AMD EPYC, Intel Xeon).", "melt and quench of the insulator on the channel with PET-MAD, 10 runs (226 atoms): 522 to 1,272 s each on 16 vCPUs (AMD EPYC, Intel Xeon).", "r²SCAN relaxation of the stack in our DFT code, 10 runs (226 atoms): 233 to 389 s each on 16 vCPUs (AMD EPYC, Intel Xeon)."]}